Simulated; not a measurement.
{"formula": "Ta4Ir", "space_group": "I4/m", "property": "Bader charges", "method": {"name": "r²SCAN, with Bader's analysis of the density", "program": "our DFT code", "known_error": "In our tests on over 100 crystals, our DFT code's and VASP's mean charges of an element differed by 0.01 e in the median, and by about 0.3 e at most, in perchlorates, where our DFT code's match a calculation with all the electrons."}, "notes": ["A Bader charge is not an oxidation state: in a salt it's usually smaller, and in an alloy it also counts how the atoms share the space.", "Our own script averages the atoms' charges, and gives any maximum of the density on a bond between two like atoms of a non-metal or metalloid to those atoms.", "Electrons between the atoms, as in an electride, count as an atom's unless the density has a maximum there.", "The values leave out spin–orbit coupling."], "structure": {"cell": {"a": 7.172, "c": 3.325}, "sites": [["Ta", "8h", 0.2022, 0.4009, 0], ["Ir", "2a", 0, 0, 0]], "relaxed_in": "r²SCAN", "starting_structure": "a calculated one from the Alexandria database"}, "values": {"mean_charges_e": {"Ta": 0.44, "Ir": -1.75}, "mean_basin_volumes_Å3": {"Ta": 16.0, "Ir": 21.6}}, "ground_state": {"method": "r²SCAN", "program": "our DFT code", "energy_above_hull_meV_per_atom": 94, "magnetic_order": "none"}, "run_times": {"this_property": ["Our DFT code, r²SCAN single point with Bader charges (5 atoms, 1,029 k-points): 43 s on 4 vCPUs (Intel Xeon)."]}}